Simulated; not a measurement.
{"formula": "K3TaSe4", "space_group": "Pnma", "property": "band gap under pressure", "method": {"name": "r²SCAN+rVV10, from cells of slightly less and more volume with the shape and atoms relaxed, at 0 K", "program": "dft", "known_error": "In our tests of r²SCAN on nine mostly stiff crystals without moments, the gap's dE/d ln V was on average 1.0 eV from the measured one and its dE/dP 7 meV per GPa, though a soft crystal's error per GPa can be many times that."}, "notes": ["The slopes leave out spin–orbit coupling, which can change them.", "The remaining notes are on the crystal's structure and ground state.", "The gap in r²SCAN+rVV10 is typically 20 to 30% too narrow, by our tests."], "caution": "Some of these results are doubtful; see the notes after them.", "values": {"gap_slope_with_pressure_meV_per_GPa": -25.0, "gap_slope_with_log_volume_eV": 0.48, "least_direct_gap_slope_with_log_volume_eV": 0.44, "hydrostatic_bulk_modulus_GPa": 19.0}, "structure": {"cell": {"a": 9.59, "b": 11.022, "c": 9.652}, "sites": [["K", "4c", 0.1293, 0.25, 0.0883], ["K", "8d", 0.0563, 0.5455, 0.2915], ["Ta", "4c", 0.2116, 0.25, 0.5156], ["Se", "4c", 0.19, 0.25, 0.762], ["Se", "4c", 0.4824, 0.25, 0.0847], ["Se", "8d", 0.1663, 0.5706, 0.9475]], "relaxed_in": "r²SCAN+rVV10", "starting_structure": "a calculated one from the Materials Cloud three-dimensional crystals database, as copied in the data set Massive Atomic Diversity"}, "ground_state": {"method": "r²SCAN+rVV10", "program": "dft", "energy_above_hull_meV_per_atom": 0, "band_gap_eV": 2.52, "band_gap_with_spin_orbit_eV": 2.49, "magnetic_order": "none"}, "notes_on_the_results": {"notes": ["With 2% less and more volume (steps of 0.02 in ln V), and the shape and atoms relaxed, the pressure changes by +0.40 and −0.36 GPa, which is a bulk modulus of 19.0 GPa. Each 1% of volume changes a by 0.25%, b by 0.39% and c by 0.36%.", "The r²SCAN+rVV10 gap changes by −10 meV when squeezed and by +9 meV when stretched, so dE/d ln V is 0.48 eV and dE/dP is −25.0 meV per GPa.", "The least direct gap changes by −9 meV when squeezed and by +9 meV when stretched, so its dE/d ln V is 0.44 eV and its dE/dP is −22.9 meV per GPa.", "A slope of under 1 eV in the volume is within the method's error, so even its sign is unsure."]}, "run_times": {"this_property": ["r²SCAN+rVV10 relaxation in a fixed cell, 8 runs (32 atoms, 36 k-points): from 21 s (1 step) to 75 s (4 steps) on 16 vCPUs (Intel Xeon), summing to 6.1 min.", "r²SCAN+rVV10 single point with band energies, 3 runs (32 atoms, bands at 64 k-points): from 34 s (8 k-points) to 71 s (3×3×3 k-mesh) on 16 vCPUs, summing to 2.5 min.", "Together these used 2.3 vCPU-hours."]}}